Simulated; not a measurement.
{"fragment": "NH2NH", "formula": "H3N2", "covered_by": "CH2CHCHCH2*, 2 in the cell, or 2.0 a nm²", "face": "Ru(0001)", "about": "Part of a network of reactions for the thermal atomic layer deposition of Ru on itself. The slab was cut from the crystal at rev-vdW-DF2's lattice (a = 2.711, c = 4.276 Å), and is 6.4 Å thick, with its lowest 50% of atoms held. In rev-vdW-DF2's tests of this slab with Cl, CO and an adatom, a finer k-mesh than the energies' moved an energy of adsorption by up to 0.01 eV (0.5%), a wider cell (where the site was the same) by 0.01 eV (0.6%), and more held layers by 0.07 eV (3.3%), where the percentages are of those energies' mean size.", "method": "Plane-wave PAW DFT in our DFT code. rev-vdW-DF2 made the structures and vibrations, from starts that learned potentials proposed, and r²SCAN+rVV10, optB88-vdW and RPBE are single points on those structures. optB88-vdW is close kin to rev-vdW-DF2, so their agreement shows little. RPBE has no dispersion, so it binds large fragments too weakly, to the slab and to each other. A star marks what is adsorbed. Energies are electronic, with no zero-point energy unless they say so. PET-MAD ran with D3 dispersion. The slab is Ru64, with its lowest 32 atoms held, in a cell of 1.02 nm² by 22.5 Å, with a dipole correction. Its k-mesh is 2×2 shifted for structures and 3×3 shifted for energies, which are extrapolated from a Gaussian smearing of 0.2 eV. Each energy had a search for lower electronic states. rev-vdW-DF2's also tested for a magnet, and the other methods have spin only where it found one. In a bond or a structure the slab's atoms are marked (s) and the layer's (l), and z is from the slab's highest atom under the layer alone. Atoms count as bonded within 1.22 times the sum of their covalent radii plus 0.1 Å, and hollows of different stacking aren't told apart. Wavenumbers are with the slab held still, so by the reduced mass the stretch of a bond to one of its atoms is too low, by up to about half where that atom is much the lighter. The layer is held still too, so the stretch of a heavy atom's bond to one of its light atoms can be several times too low. The layer's copies are spectators, and whatever the equation names is added to them. Every structure has that same count, which stay whole on the slab but are arranged anew, and its energy is taken against the layer alone, as its own search arranged it, which needn't be the lowest way. What is added can squeeze the spectators into the rest of a small cell, which can cost more than on a wide face at this coverage. Only a metal atom that is added, bare or in a complex, may bond to spectators, and not if one of its ligands is their like. Any other bond to one counts as another species, and so as another step. Whether such a layer would form, or last at a process's temperature, isn't tested here.", "the_layer_alone_in_rev-vdW-DF2": {"copies_by_their_bonds": {"C to 1 Ru (×2); C to 2 Ru; C to 3 Ru": 2}}, "known_errors": ["Against 9 binding energies of H, O and small molecules on Ru, Rh and Ir, derived from measurements, the mean absolute error was 0.33 eV (29% of the mean size) in rev-vdW-DF2, 0.49 (43%) in r²SCAN+rVV10, 0.33 (29%) in optB88-vdW and 0.29 (25%) in RPBE. In rev-vdW-DF2, all of them were too strong. RPBE's error is mostly that of NH₃ and two alkanes, which it binds too weakly or not at all. In rev-vdW-DF2, 7 differences between them of over 0.2 eV (0.61 on average) were 25% off, and 100% had the right sign. So rev-vdW-DF2 missed our pass mark (0.2 eV and 25%, with differences under 50% off and 85% right in sign). Trends between faces are barely tested. No measured case had a halogen, a precursor or a large ligand, or was on Mo or a compound.", "That check is of clean faces. Among spectators only two values were checked, water's binding among O on Ru and CO's barrier to burning among O on Rh (with 0.44 of a layer, against the measured 0.5), and the mean absolute error was 0.18 eV (20% of the mean size) in rev-vdW-DF2, 0.33 (37%) in r²SCAN+rVV10, 0.18 (21%) in optB88-vdW and 0.27 (30%) in RPBE. These are too few for a pass.", "A lower arrangement may exist. A fragment that is no step's reactant has seldom had such a start.", "Of 161 random states and tops on covered faces, a search twice as long from another seed found one lower by over 0.1 eV for 29 (18%), by 1.12 eV at most, and only a higher one for 25. It found one for 1 of the 2 that had none.", "In 14 random cases with no spin in the narrower cells, VASP's r²SCAN+rVV10 gave the saddles' heights over their two ends within 0.008 eV of this program's on average (1.0% of their mean size), and 0.04 eV at worst."], "search": "The learned potential PET-MAD relaxed 72 starts, and then 32 changes to the lowest. Some were set aside, as it bonded to a spectator (2 starts). Another learned potential relaxed the lowest again. DFT relaxed 5 of the proposed structures.", "reaction": "2 NH3(g) → NH2NH* + 1.5 H2(g)", "its_energy_eV": {"covered": {"rev-vdW-DF2": 0.47, "r²SCAN+rVV10": 0.52, "optB88-vdW": 0.48, "RPBE": 1.64, "range": "1.17 eV, 150% of their mean size (0.05 eV without RPBE)", "signs": "agree"}, "clean": {"rev-vdW-DF2": 0.04, "r²SCAN+rVV10": 0.05, "optB88-vdW": 0.08, "RPBE": 1.09}}, "rise_from_the_clean_face_eV": {"rev-vdW-DF2": 0.43, "r²SCAN+rVV10": 0.47, "optB88-vdW": 0.4, "RPBE": 0.55, "range": "0.15 eV, 32% of their mean size (0.07 eV without RPBE)", "signs": "agree"}, "in_rev-vdW-DF2": {"bonded": "N to 2 Ru; N to 1 Ru", "bonded_on_the_clean_face": "N to 2 Ru; N to 1 Ru", "bonds_to_the_slab_Å": {"N1–Ru(s)": [2.12, 2.14], "N3–Ru(s)": [2.17]}, "own_bonds_Å": {"N1–H2": 1.03, "N1–N3": 1.45, "N3–H4": 1.03, "N3–H5": 1.03}, "bader_charge_e": -0.31, "bader_charges_e": {"N1": -0.71, "H2": 0.34, "N3": -0.69, "H4": 0.36, "H5": 0.38}, "work_function_eV": {"the_layer_alone": 3.98, "with_it": 3.46}, "wavenumbers_cm-1": "224 243 339 380 469 582 672 875 1008 1184 1285 1545 3277 3283 3366", "to_the_nearest_spectators_Å": ["H5–H(l) 1.76", "H2–H(l) 2.51"], "structure_Å": "N1 0.00 0.00 1.64; H2 -0.01 -0.60 2.47; N3 0.06 1.41 1.99; H4 0.93 1.63 2.50; H5 -0.76 1.70 2.54; Ru(s) -1.34 -0.26 -0.02; Ru(s) 1.28 -0.24 -0.04; Ru(s) 0.00 2.13 -0.05; H(l) -2.43 1.14 2.61; H(l) 0.55 -3.04 2.25"}, "run_times": ["a search for a fragment's layers with the learned potential PET-MAD (124 atoms): 1,649 s on 16 vCPUs (AMD EPYC).", "anneals by molecular dynamics, and relaxations with a learned potential, and not DFT (84 atoms): 85 s on one shared H100.", "relaxations with a learned potential, and not DFT, 2 runs (84 to 89 atoms): 1 s each on one shared H100.", "rev-vdW-DF2 relaxation of a slab in our DFT code, 9 runs (84 to 89 atoms): 66 to 228 s each on 16 vCPUs (AMD EPYC, Intel Xeon).", "rev-vdW-DF2 single point on a slab in our DFT code, with a search for lower electronic states, 4 runs (84 to 89 atoms): 41 to 842 s each on 16 vCPUs (AMD EPYC, Intel Xeon).", "a search for a fragment's poses with the learned potential PET-MAD (69 atoms): 149 s on 16 vCPUs (AMD EPYC).", "a search for a fragment's poses among spectators with the learned potential PET-MAD (89 atoms): 315 s on 16 vCPUs (AMD EPYC).", "r²SCAN+rVV10 single point on a slab in our DFT code, with a search for lower electronic states, 2 runs (84 to 89 atoms): 163 to 284 s each on 16 vCPUs (AMD EPYC, Intel Xeon).", "optB88-vdW single point on a slab in our DFT code, with a search for lower electronic states, 2 runs (84 to 89 atoms): 71 to 76 s each on 16 vCPUs (AMD EPYC).", "RPBE single point on a slab in our DFT code, with a search for lower electronic states, 2 runs (84 to 89 atoms): 47 to 71 s each on 16 vCPUs (Intel Xeon).", "rev-vdW-DF2 force constants of an adsorbate by finite differences in our DFT code (89 atoms): 340 s on 16 vCPUs (AMD EPYC)."]}